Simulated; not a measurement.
{"formula": "TiTe2", "space_group": "P-3m1", "property": "one free layer's structure and bands, and the energy to peel it off the crystal", "method": {"name": "r²SCAN+rVV10", "program": "dft", "known_error": "In our tests its exfoliation energies lay within the wide scatter of measurements for three crystals and 35% under the one measurement for a fourth, and of gapless layers only graphene has been compared, whose work function it put 0.3 eV too low."}, "notes": ["The layer's values leave out spin–orbit coupling.", "The shortest contact between the crystal's layers is Te–Te.", "The layer was relaxed with about 14 Å of vacuum between its images, keeping its symmetry, and wasn't tested for distortions or unstable vibrations. Its cell is converged to about 0.3% by its stress, with any steps made between relaxations in fixed cells.", "The space group and the ground state are the bulk crystal's, as are the sizes of the errors in the later notes, though their warnings about the method hold for the layer too."], "caution": "The crystal's structure or ground state is in some doubt; see the notes after the results.", "structure": {"free_layer": {"layer_group_in_its_standard_setting": "p-3m1", "cell": {"a": 3.76, "b": 3.76, "gamma": 120.0}, "columns": ["element", "x", "y", "height_Å"], "atoms": [["Ti", 0.0, 0.0, 0.0], ["Te", 0.3333, 0.6667, -1.715], ["Te", 0.6667, 0.3333, 1.715]], "relaxed_in": "r²SCAN+rVV10"}, "bulk_crystal": {"cell": {"a": 3.78, "c": 6.622}, "sites": [["Ti", "1a", 0, 0, 0], ["Te", "2d", "1/3", "2/3", 0.2565]], "relaxed_in": "r²SCAN+rVV10", "starting_structure": "a guess, made by putting other elements into another crystal's structure, and relaxing or resizing it with learned potentials"}}, "values": {"exfoliation_energy_meV_per_Å2": 22.5, "exfoliation_energy_meV_per_atom": 93, "layer_band_gap_eV": 0.0, "layer_states_at_fermi_level_per_eV_per_atom": 0.44, "layer_work_function_eV": 4.95, "layer_magnetic_order": "none", "layer_thickness_between_outermost_nuclei_Å": 3.43, "layer_strain_when_freed_percent": -0.5, "layer_spacing_in_the_crystal_Å": 6.62, "shortest_contact_between_layers_Å": 3.89}, "ground_state": {"method": "r²SCAN+rVV10", "program": "dft", "energy_above_hull_meV_per_atom": 0, "magnetic_order": "none"}, "notes_on_the_results": {"notes": ["The remaining notes are on the crystal's structure and ground state.", "The crystal's relaxation began in space group P-3m1 with 9 atoms in the primitive cell, and ended within 0.03 Å of a smaller cell in that group.", "Only estimates put some other structures of this formula higher, so one may still be lower. They rest on stored DFT results in the DFT code's r²SCAN, shifted by a fit to the scale of the DFT code's r²SCAN+rVV10. Only the shift depends on structures that a learned potential relaxed."]}, "run_times": {"this_property": ["r²SCAN+rVV10 single point, 8 runs (3 atoms): from 7 s (225 k-points, cell with vacuum) to 30 s (2,250 k-points) on 4 vCPUs (AMD EPYC), summing to 2.1 min.", "r²SCAN+rVV10 single point (3 atoms, 2,250 k-points): 13 s on 16 vCPUs (AMD EPYC).", "r²SCAN+rVV10 relaxation in a fixed cell, 3 runs (3 atoms, 225 k-points, cell with vacuum, 4 steps): 10 to 13 s each on 4 vCPUs (AMD EPYC), summing to 34 s.", "r²SCAN+rVV10 single point with band energies (3 atoms, 225 k-points, bands at 115 k-points, cell with vacuum): 13 s on 4 vCPUs (AMD EPYC).", "Together these used 15 vCPU-minutes."]}}